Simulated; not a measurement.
{"formula": "C16H11BrO2", "space_group": "P-1", "property": "effective masses", "method": {"name": "r²SCAN+rVV10 without spin–orbit coupling or phonons, as the bare bands' conductivity masses, averaged over each edge's carriers at 300 K", "program": "The DFT code and BoltzTraP2 26.3.1"}, "notes": ["A carrier's mass is the harmonic mean over directions.", "The distance to the next band is the least at one k-point, among the states within 0.1 eV of the edge.", "Values are capped at 50 mₑ. A heavier mass is only rough, and the interpolation's noise can make it far too light.", "Coordinates of k are in the reciprocal axes of the conventional cell.", "The remaining notes are on the crystal's structure and ground state.", "In a crystal of molecules, the gap in r²SCAN+rVV10 was typically 35 to 45% narrower than by G₀W₀ in our tests."], "structure": {"cell": {"a": 7.406, "b": 8.113, "c": 11.174, "alpha": 90.32, "beta": 96.6, "gamma": 114.86}, "sites": [["C", "2i", 0.0648, 0.3106, 0.4005], ["C", "2i", 0.0858, 0.8325, 0.4239], ["C", "2i", 0.0987, 0.1782, 0.6296], ["C", "2i", 0.0997, 0.7669, 0.5372], ["C", "2i", 0.1173, 0.1109, 0.7533], ["C", "2i", 0.1735, 0.2544, 0.8526], ["C", "2i", 0.1848, 0.4236, 0.8438], ["C", "2i", 0.2477, 0.3193, 0.4538], ["C", "2i", 0.2379, 0.5423, 0.9496], ["C", "2i", 0.2482, 0.7191, 0.9474], ["C", "2i", 0.2683, 0.2958, 0.0685], ["C", "2i", 0.2646, 0.2534, 0.5669], ["C", "2i", 0.283, 0.4794, 0.0614], ["C", "2i", 0.3024, 0.8284, 0.0526], ["C", "2i", 0.3406, 0.5921, 0.1672], ["C", "2i", 0.3504, 0.7655, 0.1628], ["H", "2i", 0.024, 1.0019, 0.2308], ["H", "2i", 0.0508, 0.3601, 0.3116], ["H", "2i", 0.1548, 0.4689, 0.756], ["H", "2i", 0.2177, 0.8953, 0.3783], ["H", "2i", 0.2314, 0.0574, 0.7616], ["H", "2i", 0.2151, 0.7696, 0.8619], ["H", "2i", 0.3087, 0.9641, 0.0506], ["H", "2i", 0.3773, 0.3753, 0.4055], ["H", "2i", 0.3778, 0.5397, 0.2507], ["H", "2i", 0.3963, 0.8545, 0.2439], ["H", "2i", 0.4073, 0.2567, 0.6057], ["O", "2i", 0.2113, 0.191, 0.9613], ["O", "2i", 0.2994, 0.225, 0.1592], ["Br", "2i", 0.3539, 0.7893, 0.612]], "relaxed_in": "r²SCAN+rVV10", "starting_structure": "a measured one from the Crystallography Open Database"}, "values": {"electron_mass_mₑ": 3.5, "electron_masses_by_direction_mₑ": {"at 6° from the normal to the ac plane": 1.3, "at 6° from a": 14, "normal to the ab plane": 35}, "electron_density_of_states_mass_mₑ": 4.4, "effective_density_of_conduction_states_at_300_K_per_cm3": 2.3e+20, "conduction_bottom_at": "zone-boundary point k = (0, 0.5, 0)", "distance_to_the_next_conduction_band_eV": 0.11, "hole_mass_mₑ": 4.5, "hole_masses_by_direction_mₑ": {"at 5° from [1−10]": 2.3, "along [110]": 4.7, "normal to the ab plane": "over 50"}, "hole_density_of_states_mass_mₑ": 4.7, "effective_density_of_valence_states_at_300_K_per_cm3": 2.5e+20, "valence_top_at": "zone-boundary point k = (0, 0.5, 0)", "distance_to_the_next_valence_band_eV": 0.37}, "ground_state": {"method": "r²SCAN+rVV10", "program": "dft", "energy_above_hull_meV_per_atom": 206, "magnetic_order": "none"}, "notes_on_the_results": {"notes": ["Holes, whose edge lies at the zone-boundary point k = (0, 0.5, 0): 2.27 mₑ at 5° from [1−10], 4.68 along [110] and 140 normal to the ab plane, with a harmonic mean of 4.53. Their density-of-states mass, with all bands and valleys, is 4.66 mₑ. At the edge's own wavevector, the next band lies 0.52 eV lower. Among the states within 0.1 eV of the edge, that vertical distance falls to about 0.37 eV."], "on_the_method": {"known_error": "We have no test on crystals of molecules or on bands as narrow as its electrons' and holes', whose masses depend strongly on the functional, and whose real carriers often hop as small polarons."}}, "run_times": {"this_property": ["r²SCAN+rVV10 single point with band energies, 5 runs (60 atoms, 18 k-points): from 31 s (bands at 46 k-points) to 75 s (bands at 320 k-points) on 16 vCPUs (Intel Xeon), summing to 4.7 min.", "BoltzTraP2, band interpolation and Boltzmann transport (60 atoms, 4 bands, 563 irreducible k-points): 3 s on 4 vCPUs (Intel Xeon).", "Together these used 75 vCPU-minutes."]}}